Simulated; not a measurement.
{"formula": "Ba5Ti4MoO15", "space_group": "Cmmm", "property": "magnetic moments under pressure", "method": {"name": "r²SCAN+U (U = 1.4 eV on Ti and 2.7 eV on Mo), from cells of slightly less and more volume with the shape and atoms relaxed, at 0 K", "program": "dft", "known_error": "In our tests of r²SCAN on three strongly magnetic metals, the net moment's fall with pressure was within 12% of the measured one in two of them, but three times too small in YFe₂, and in 29 crystals whose d ln m/d ln V was 1 or more, another meta-GGA found no magnetic order in half, and typically differed by a factor of two in the rest."}, "notes": ["The remaining notes are on the crystal's structure and ground state.", "r²SCAN+U can choose the wrong magnetic order, or give one to a crystal that really has none."], "caution": "Some of these results are doubtful; see the notes after them.", "structure": {"cell": {"a": 5.692, "b": 28.443, "c": 3.992}, "sites": [["Ba", "2a", 0, 0, 0], ["Ba", "4i", 0, 0.2003, 0], ["Ba", "4i", 0, 0.398, 0], ["Ti", "4j", 0, 0.1006, 0.5], ["Ti", "4j", 0, 0.2996, 0.5], ["Mo", "2c", 0.5, 0, 0.5], ["O", "2b", 0.5, 0, 0], ["O", "4f", 0.25, 0.25, 0.5], ["O", "4i", 0, 0.1008, 0], ["O", "4i", 0, 0.2997, 0], ["O", "8q", 0.2445, 0.0514, 0.5], ["O", "8q", 0.2489, 0.3493, 0.5]], "relaxed_in": "r²SCAN+U (U = 1.4 eV on Ti and 2.7 eV on Mo)", "starting_structure": "a calculated one from the Materials Project"}, "values": {"log_moment_slope_with_log_volume": 0.55, "hydrostatic_bulk_modulus_GPa": 179}, "ground_state": {"method": "r²SCAN+U", "program": "dft", "energy_above_hull_meV_per_atom": 5, "magnetic_order": "antiferromagnetic"}, "notes_on_the_results": {"notes": ["With 2% less and more volume (steps of 0.02 in ln V), and the shape and atoms relaxed, in the same magnetic order, the pressure changes by +3.75 and −3.42 GPa, which is a bulk modulus of 179 GPa. Each 1% of volume changes a by 0.34%, b by 0.34% and c by 0.32%.", "The integral of the spin density's size, which is 0.09 μB per atom, changes by −1.08% when squeezed and by +1.13% when stretched, so d ln m/d ln V is 0.55.", "Its elastic constants didn't settle whether the structure is mechanically stable, and these results are for it with its symmetry kept.", "The remaining notes are on the crystal's structure and ground state.", "The ground state's Fermi level lies about 0.9 eV above a gap of about 0.6 eV, with 4 electrons between them for every 50 atoms.", "The crystal comes out as a metal with its U, which suits insulators: a U favours moments, and an order of charges or orbitals that would open a gap can be missed."]}, "run_times": {"this_property": ["r²SCAN+U relaxation in a fixed cell, 7 runs (50 atoms, 140 k-points, spin-polarised): from 2.2 min (2 steps) to 20 min (4 steps) on 16 vCPUs, summing to 42 min."]}}